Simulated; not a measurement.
{"fragment": "NH2", "formula": "H2N", "face": "Ru(0001)", "about": "Part of a network of reactions for the thermal atomic layer deposition of Ru on itself. The slab was cut from the crystal at rev-vdW-DF2's lattice (a = 2.711, c = 4.276 Å), and is 6.4 Å thick, with its lowest 50% of atoms held. In rev-vdW-DF2's tests of this slab with Cl, CO and an adatom, a finer k-mesh than the energies' moved an energy of adsorption by up to 0.01 eV (0.5%), a wider cell (where the site was the same) by 0.01 eV (0.6%), and more held layers by 0.07 eV (3.3%), where the percentages are of those energies' mean size.", "method": "Plane-wave PAW DFT. rev-vdW-DF2 made the structures and vibrations, from starts that learned potentials proposed, and r²SCAN+rVV10, optB88-vdW and RPBE are single points on those structures. optB88-vdW is close kin to rev-vdW-DF2, so their agreement shows little, and RPBE has no dispersion, so it binds large fragments too weakly. A star marks what is adsorbed. Each fragment is alone in its cell on a clean face, where a film that grows is crowded and rough. Energies are electronic, with no zero-point energy unless they say so. The slab is Ru64, with its lowest 32 atoms held, in a cell of 1.02 nm² by 22.5 Å, with a dipole correction. Its k-mesh is 2×2 shifted for structures and 3×3 shifted for energies, which are extrapolated from a Gaussian smearing of 0.2 eV. Each energy had a search for lower electronic states. rev-vdW-DF2's also tested for a magnet, and the other methods have spin only where it found one. Free molecules and solids were relaxed in rev-vdW-DF2 too, in cells and meshes of their own, and each method has one cutoff for them and the slab. Atoms count as bonded within 1.22 times the sum of their covalent radii plus 0.1 Å, and hollows of different stacking aren't told apart. Wavenumbers are with the slab held still, so by the reduced mass the stretch of a bond to one of its atoms is too low, by up to about half where that atom is much the lighter.", "search": "The learned potential PET-MAD relaxed 32 starts, which were made by docking it at random sites. It then tried 16 changes to the lowest. Another learned potential relaxed 48 more starts. DFT relaxed 1 of the proposed structures.", "known_errors": ["Against 9 binding energies of H, O and small molecules on Ru, Rh and Ir, derived from measurements, the mean absolute error was 0.33 eV (29% of the mean size) in rev-vdW-DF2, 0.49 (43%) in r²SCAN+rVV10, 0.33 (29%) in optB88-vdW and 0.29 (25%) in RPBE. In rev-vdW-DF2, all of them were too strong. RPBE's error is mostly that of NH₃ and two alkanes, which it binds too weakly or not at all. In rev-vdW-DF2, 7 differences between them of over 0.2 eV (0.61 on average) were 25% off, and 100% had the right sign. So rev-vdW-DF2 missed our pass mark (0.2 eV and 25%, with differences under 50% off and 85% right in sign). Trends between faces are barely tested. No measured case had a halogen, a precursor or a large ligand, or was on Mo or a compound.", "A random 75 early fragments were searched again, about three times as hard and from another seed. In rev-vdW-DF2 that found a state over 0.1 eV lower (3% of a mean formation energy) in 6 of them, by at most 0.8 eV. The larger ones among them had had about 50 to 65 starts on PET-MAD, where later ones have 112."], "formation_energy_eV": {"reaction": "NH3(g) → NH2* + 0.5 H2(g)", "rev-vdW-DF2": -0.75, "r²SCAN+rVV10": -0.81, "optB88-vdW": -0.73, "RPBE": -0.18, "range": "0.63 eV, 102% of their mean size (0.08 eV without RPBE)", "signs": "agree"}, "in_rev-vdW-DF2": {"bonded": "N to 2 Ru", "bonds_to_the_slab_Å": {"N1–Ru(s)": [2.11, 2.11]}, "own_bonds_Å": {"N1–H2": 1.02, "N1–H3": 1.02}, "bader_charge_e": -0.33, "bader_charges_e": {"N1": -1.05, "H2": 0.37, "H3": 0.36}, "work_function_eV": {"clean": 5.3, "with_it": 4.85}, "d_band_centre_of_the_bonded_atoms_when_clean_eV": -1.46, "largest_move_of_a_slab_atom_Å": 0.08, "wavenumbers_cm-1": "155 297 476 617 633 707 1504 3324 3406", "structure_Å": "N1 0.00 0.00 1.71; H2 0.00 0.82 2.33; H3 0.00 -0.83 2.31; Ru(s) -1.32 0.06 0.07; Ru(s) 1.32 0.05 0.07"}, "run_times": ["a search for a fragment's poses with the learned potential PET-MAD (67 atoms): 60 s on 16 vCPUs (AMD EPYC).", "relaxations with a learned potential, and not DFT (67 atoms): 7 s on one shared H100.", "rev-vdW-DF2 relaxation of a slab, 2 runs (64 to 67 atoms): 29 to 35 s each on 16 vCPUs (AMD EPYC).", "rev-vdW-DF2 single point on a slab, with a search for lower electronic states, 3 runs (64 to 67 atoms): 16 to 310 s each on 16 vCPUs (AMD EPYC).", "r²SCAN+rVV10 single point on a slab, with a search for lower electronic states, 2 runs (64 to 67 atoms): 107 to 130 s each on 16 vCPUs (AMD EPYC).", "optB88-vdW single point on a slab, with a search for lower electronic states, 2 runs (64 to 67 atoms): 32 to 45 s each on 16 vCPUs (AMD EPYC).", "RPBE single point on a slab, with a search for lower electronic states, 2 runs (64 to 67 atoms): 24 to 32 s each on 16 vCPUs (AMD EPYC).", "rev-vdW-DF2 force constants of an adsorbate by finite differences in the DFT code (67 atoms): 221 s on 16 vCPUs (AMD EPYC)."]}